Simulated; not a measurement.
{"formula": "Na2PuSbS4", "space_group": "P2/m", "property": "refractive index and optical absorption", "method": {"name": "r²SCAN by independent particles, moved to HSE06's gap, without excitons, local fields, phonons or spin–orbit coupling", "program": "dft", "known_error": "We have no test on magnets, and in our tests on 54 other crystals with direct gaps over 1.2 eV, it missed the refractive index measured below the gap by 3% on average."}, "notes": ["Spin–orbit coupling, which is left out, splits a partly filled f shell, and may change the gap and this spectrum markedly.", "The onsets share the error of HSE06's gap. We have no test on such magnets, and in our tests on four magnetic dioxides of actinides HSE06 missed the measured gap by 0.3 eV on average.", "The remaining notes are on the crystal's structure and ground state.", "A partly filled 5f shell has several states in r²SCAN, and a calculation can end in one that is up to 0.1 eV per atom above the lowest, with another gap and another ranking of the magnetic orders.", "r²SCAN puts the filled 5f levels of plutonium too high and the empty ones too low, so the real gap may be much wider than r²SCAN's.", "With spin–orbit coupling a gap in r²SCAN is usually too narrow, so it needn't be nearer the real one than the gap without.", "r²SCAN can choose the wrong magnetic order, or give one to a crystal that really has none."], "caution": "Some of these results are doubtful; see the notes after them.", "values": {"refractive_index_at_long_wavelengths": 2.55, "electronic_permittivity": 6.52, "refractive_index_at_589_nm": 2.77, "refractive_index_at_589_nm_by_polarisation": {"perpendicular to the ab plane": 2.53, "along a": 2.86, "along b": 2.9}, "birefringence_at_long_wavelengths": 0.27, "birefringence_at_589_nm": 0.379, "abbe_number": null, "onset_of_direct_absorption_at_1_per_μm_eV": 2.34, "onset_above_band_gap_eV": 0.56, "onset_of_direct_absorption_at_10_per_μm_eV": 3.43, "direct_absorption_at_589_nm_per_μm": 0, "efficiency_of_an_ideal_solar_cell_0.5_μm_thick_by_direct_absorption_percent": 10.8}, "structure": {"cell": {"a": 7.005, "b": 4.043, "c": 7.006, "beta": 109.43}, "sites": [["Na", "1a", 0, 0, 0], ["Na", "1e", 0.5, 0.5, 0], ["Pu", "1f", 0, 0.5, 0.5], ["Sb", "1g", 0.5, 0, 0.5], ["S", "2m", 0.2472, 0, 0.7315], ["S", "2n", 0.2581, 0.5, 0.2691]], "relaxed_in": "r²SCAN", "starting_structure": "a calculated one from the Alexandria database"}, "ground_state": {"method": "r²SCAN", "program": "dft", "energy_above_hull_meV_per_atom": 30, "magnetic_order": "antiferromagnetic"}, "notes_on_the_results": {"notes": ["Every transition is moved up by 1.10 eV, which makes the least direct gap 2.13 eV, as in HSE06. The band gap in HSE06 is 1.78 eV, and without phonons nothing is absorbed between the two.", "The transition across r²SCAN's least direct gap is forbidden or nearly so: its Kane energy 2|p|²/m is under 0.01 eV. The first transition at that point whose mean Kane energy is 1 eV or more lies 1.56 eV higher.", "Some polarisation reaches 1 per μm at 2.23 eV, and at 2.50 eV all of them do, a spread of 0.27 eV. The first polarisation lies along b and the last along c, 90° apart.", "Up to 9 eV, the mean ε₂, smoothed by 0.1 eV, has peaks of 11 at 4.5 eV and 11 at 5.8 eV.", "The mean index rises by 0.1255 from 656 to 486 nm, for an Abbe number of 14.1, which doesn't count, since the crystal absorbs at or near those wavelengths.", "Sunlight (AM1.5G) offers 20.3 mA/cm² above the band gap of 1.78 eV, of which a film 500 nm thick on a mirror, with no reflection at its front, absorbs 8.1 by direct transitions. With only the radiative loss of a perfect absorber with that gap, a film's efficiency would be 10.8%. With so indirect a gap a real film also absorbs with a phonon's help, as silicon does, and could be far more efficient. That is as uncertain as the absorption near the edge.", "The shift exceeds the gap that it corrects, so the strength of the absorption near the edge is uncertain. Where that absorption is strong, the index is uncertain too, even at long wavelengths. In a magnet one shift for all transitions is crude, and those within an ion's own shell, which colour many such crystals, are missing. With Pu, spin–orbit coupling could lower the edge by anything from almost nothing to about 1.2 eV, and no value from this spectrum is corrected for that. If p, d or f levels of Pu and Sb form a band edge, spin–orbit coupling mixes them, which can brighten a weak or forbidden transition, though not one that parity forbids, and can shrink the spread between polarisations. r²SCAN misplaces the f levels of Pu, so the transitions from or to them are unreliable.", "The remaining notes are on the crystal's structure and ground state.", "The ground state's moments on plutonium are the spins alone, without the orbital moments that spin–orbit coupling brings. The real moments on plutonium, and their order, may be quite different, or they may vanish."]}, "run_times": {"this_property": ["HSE06 single point with band energies, 2 runs (16 atoms, 3×3×3 k-mesh, bands at 8 k-points, spin-polarised): 9.4 to 13 min each on 16 vCPUs (Intel Xeon).", "PBEsol+U single point, 2 runs (16 atoms, 9 k-points, spin-polarised): 13 to 24 s each on 4 vCPUs (Intel Xeon).", "PBEsol+U search for the lowest filling of the orbitals (16 atoms, 9 k-points, spin-polarised, light settings): 63 s on 4 vCPUs (Intel Xeon).", "r²SCAN single point with independent-particle optics, 2 runs (16 atoms, 120 k-points, spin-polarised): 57 s (1 k-point for the optics, 48 empty bands) and 18 min (94 empty bands, k·p interpolation between the k-points) on 16 vCPUs.", "Together these used 11 vCPU-hours."]}}